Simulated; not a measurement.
{"formula": "PaRuZn2", "space_group": "P2_1/m", "property": "Bader charges", "method": {"name": "r²SCAN, with Bader's analysis of the density", "program": "our DFT code", "known_error": "In our tests on over 100 crystals, our DFT code's and VASP's mean charges of an element differed by 0.01 e in the median, and by about 0.3 e at most, in perchlorates, where our DFT code's match a calculation with all the electrons."}, "notes": ["A Bader charge is not an oxidation state: in a salt it's usually smaller, and in an alloy it also counts how the atoms share the space.", "Our own script averages the atoms' charges, and gives any maximum of the density on a bond between two like atoms of a non-metal or metalloid to those atoms.", "Electrons between the atoms, as in an electride, count as an atom's unless the density has a maximum there.", "The values leave out spin–orbit coupling.", "The remaining notes are on the crystal's structure and ground state.", "Few compounds of Pa have been made, so a missing competing phase is likelier than usual.", "DFT can miss strong correlation in the 5f bands of protactinium, so the real states at the Fermi level may be quite different."], "values": {"mean_charges_e": {"Pa": 1.4, "Ru": -0.96, "Zn": -0.22}, "mean_basin_volumes_Å3": {"Pa": 20.9, "Ru": 19.1, "Zn": 15.3}}, "structure": {"cell": {"a": 4.638, "b": 6.508, "c": 4.908, "beta": 107.75}, "sites": [["Pa", "2e", 0.0373, 0.25, 0.1464], ["Ru", "2e", 0.8952, 0.25, 0.6423], ["Zn", "4f", 0.4154, 0.0522, 0.7252]], "relaxed_in": "r²SCAN", "starting_structure": "a calculated one from the Open Quantum Materials Database"}, "ground_state": {"method": "r²SCAN", "program": "our DFT code", "energy_above_hull_meV_per_atom": 0, "magnetic_order": "none"}, "run_times": {"this_property": ["Our DFT code, r²SCAN single point with Bader charges (8 atoms, 648 k-points): 39 s on 16 vCPUs (Intel Xeon)."]}}